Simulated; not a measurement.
{"formula": "Cu2GaAlTe4", "space_group": "I-42m", "property": "infrared spectrum", "method": {"name": "r²SCAN+rVV10, from the harmonic vibrations at Γ and the Born charges, with the response to a field in r²SCAN", "program": "dft", "known_error": "In our tests of r²SCAN on 200 measured infrared and Raman lines of 41 crystals, half of the frequencies were within 1.6% and nine in ten within 7%, soft ones worst, but no intensity was compared with a measurement."}, "notes": ["By symmetry, the optical modes are 2A1 + 2B1, seen in Raman spectra alone; 4B2 + 6E, seen in both Raman and infrared spectra; and A2, seen in neither.", "Only a few kinds of bond are examined in naming a mode's motion, so it may also stretch others.", "The lines are at their harmonic, transverse frequencies. Stability away from Γ wasn't calculated. Intensities are areas, averaged over directions and for a mole of the formula as it's written. A relative one has the largest as 100, and is null where symmetry forbids the line. Brackets give the direction of the field that is absorbed. Only the main shares of the kinetic energy are given.", "The values leave out spin–orbit coupling.", "The remaining notes are on the crystal's structure and ground state.", "r²SCAN+rVV10 puts Cu's and Ag's filled d levels too high, so such a compound's gap is typically 0.6 to 1.1 eV too narrow, and can close.", "With spin–orbit coupling a gap in r²SCAN+rVV10 is usually too narrow, so it needn't be nearer the real one than the gap without."], "structure": {"cell": {"a": 5.981, "c": 12.055}, "sites": [["Cu", "4d", 0, 0.5, 0.25], ["Ga", "2a", 0, 0, 0], ["Al", "2b", 0, 0, 0.5], ["Te", "8i", 0.2496, 0.2496, 0.3683]], "relaxed_in": "r²SCAN+rVV10", "starting_structure": "a calculated one from the Alexandria database"}, "values": {"infrared_active_lines": 10, "strongest_line_cm-1": 292, "its_intensity_km_per_mol": 549, "total_intensity_km_per_mol": 1206, "highest_polar_longitudinal_frequency_cm-1": 333, "lines": [{"frequency_cm-1": 58, "symmetry": "E (⊥ c)", "relative_intensity": 0, "raman_active": true, "kinetic_energy": "Te 60%, Cu 22%"}, {"frequency_cm-1": 69, "symmetry": "B1", "relative_intensity": null, "raman_active": true, "kinetic_energy": "Cu 57%, Te 43%"}, {"frequency_cm-1": 84, "symmetry": "E (⊥ c)", "relative_intensity": 0, "raman_active": true, "kinetic_energy": "Te 64%, Cu 26%"}, {"frequency_cm-1": 85, "symmetry": "B2 (∥ c)", "relative_intensity": 0, "raman_active": true, "kinetic_energy": "Te 66%, Ga 24%"}, {"frequency_cm-1": 135, "symmetry": "A1", "relative_intensity": null, "raman_active": true, "kinetic_energy": "Te 100%"}, {"frequency_cm-1": 139, "symmetry": "A2", "relative_intensity": null, "raman_active": false, "kinetic_energy": "Te 100%"}, {"frequency_cm-1": 150, "symmetry": "A1", "relative_intensity": null, "raman_active": true, "kinetic_energy": "Te 100%"}, {"frequency_cm-1": 152, "symmetry": "B2 (∥ c)", "relative_intensity": 3, "raman_active": true, "kinetic_energy": "Cu 82%, Te 16%", "motion": "stretches Cu–Te"}, {"frequency_cm-1": 160, "symmetry": "E (⊥ c)", "relative_intensity": 4, "raman_active": true, "kinetic_energy": "Cu 73%, Te 19%", "motion": "stretches Cu–Te"}, {"frequency_cm-1": 179, "symmetry": "E (⊥ c)", "relative_intensity": 7, "raman_active": true, "kinetic_energy": "Cu 60%, Te 40%", "motion": "stretches Cu–Te"}, {"frequency_cm-1": 183, "symmetry": "B1", "relative_intensity": null, "raman_active": true, "kinetic_energy": "Te 57%, Cu 43%", "motion": "stretches Cu–Te"}, {"frequency_cm-1": 194, "symmetry": "E (⊥ c)", "relative_intensity": 55, "raman_active": true, "kinetic_energy": "Ga 63%, Te 35%"}, {"frequency_cm-1": 209, "symmetry": "B2 (∥ c)", "relative_intensity": 11, "raman_active": true, "kinetic_energy": "Ga 62%, Te 37%"}, {"frequency_cm-1": 292, "symmetry": "E (⊥ c)", "relative_intensity": 100, "raman_active": true, "kinetic_energy": "Al 88%", "motion": "stretches Al–Te"}, {"frequency_cm-1": 326, "symmetry": "B2 (∥ c)", "relative_intensity": 39, "raman_active": true, "kinetic_energy": "Al 85%", "motion": "stretches Al–Te"}]}, "ground_state": {"method": "r²SCAN+rVV10", "program": "dft", "energy_above_hull_meV_per_atom": 9, "magnetic_order": "none"}, "notes_on_the_results": {"notes": ["The Born charges, as means over directions and each element's atoms, are 0.70 for Cu, 2.56 for Ga, 2.38 for Al and −1.58 for Te. A line's dipole needn't follow from the mean Born charges, since their principal values run from −2.40 to −0.96 for Te."]}, "run_times": {"this_property": ["r²SCAN+rVV10 finite-difference Γ-point phonons with their ground state (8 atoms, 200 k-points): 80 s on 16 vCPUs (AMD EPYC).", "r²SCAN DFPT permittivity and Born charges with their ground state (8 atoms, 200 k-points, further k-points of its own for the field's response): 47 s on 16 vCPUs (AMD EPYC).", "Together these used 34 vCPU-minutes."]}}